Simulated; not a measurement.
{"formula": "Y2PtGe", "space_group": "P2_1/m", "property": "relaxed structure and formation energy", "method": {"name": "r²SCAN", "program": "our DFT code", "known_error": "On alloys and other crystals with few anions or none in our tests, it missed measured formation enthalpies by 0.05 eV per atom and volumes by 1.5% on average. Its competing phases and elements may have used one too. Put on one zero, their energies agreed within 0.13 meV per atom in nine of ten, but about one magnetic run in fifty ended in another state."}, "notes": ["A learned potential took the relaxation's first steps, and DFT finished it. No distortion of lower symmetry was looked for, except any that an order of spins or orbitals brings, so the crystal may be unstable against one.", "The values with spin–orbit coupling rest on a further run, with no atom moved. All the others leave it out. In our tests on six compounds, our DFT code and VASP differed by 0.01 eV per atom on average in the coupling's effect on the formation energy.", "The hull is built from a list of measured and predicted phases of these elements, in the same method. Most of those were relaxed by a learned potential and then loosely by DFT, which in a few left the potential's cell as it was.", "In our tests the cohesive energies of 22 transition metals missed by 0.4 eV per atom on average, and a compound carries its elements' errors in proportion.", "The states at the Fermi level are averaged over about 0.1 eV.", "A label such as Y1 counts that element's sites, in the structure's order.", "The formation energy is relative to hcp Y (ferromagnetic in r²SCAN, unlike the real metal; the moments lower that metal by about 40 meV per Y atom), fcc Pt and diamond Ge.", "Our list of phases has no other structure of this formula, so none was compared."], "values": {"formation_energy_eV_per_atom": -1.195, "energy_above_hull_meV_per_atom": 0, "cohesive_energy_eV_per_atom": 5.64, "band_gap_eV": 0.0, "states_at_fermi_level_per_eV_per_atom": 0.18, "unenhanced_sommerfeld_coefficient_mJ_per_K2_per_mol_of_atoms": 0.43, "density_g_per_cm3": 8.09, "volume_Å3_per_atom": 22.85, "magnetic_order": "none", "formation_energy_with_spin_orbit_eV_per_atom": -1.182, "band_gap_with_spin_orbit_eV": 0.0, "states_at_fermi_level_with_spin_orbit_per_eV_per_atom": 0.19, "dimensions_of_bonding": 3, "is_polar": false, "nearest_neighbours_Å": {"Pt–Ge": 2.79, "Y–Pt": 2.91}, "neighbours": {"Y1": "4 Pt (2 at 2.92, 1 at 3.06 and 1 at 3.15 Å), 3 Ge (2 at 3.04 and 1 at 3.09 Å) and 7 Y at 3.66 to 3.76 Å", "Y2": "3 Pt (2 at 2.91 and 1 at 3.11 Å), 4 Ge (1 at 3.01, 2 at 3.03 and 1 at 3.06 Å) and 5 Y (2 at 3.68, 1 at 3.69 and 2 at 3.75 Å)", "Pt": "2 Ge at 2.79 Å and 7 Y at 2.91 to 3.15 Å", "Ge": "2 Pt at 2.79 Å and 7 Y at 3.01 to 3.09 Å"}, "lowest_mixture_of_other_formulas": [{"formula": "Y4Ge3", "space_group": "I-43d", "share_of_atoms": 0.438, "formation_energy_eV_per_atom": -1.013, "structure_is_by_analogy": true}, {"formula": "YPt", "space_group": "Pnma", "share_of_atoms": 0.375, "formation_energy_eV_per_atom": -1.351, "structure_is_from": "the Materials Project"}, {"formula": "YPtGe", "space_group": "Pmmn", "share_of_atoms": 0.188, "formation_energy_eV_per_atom": -1.237, "structure_is_by_analogy": true}], "energy_above_that_mixture_meV_per_atom": -13}, "structure": {"cell": {"a": 5.796, "b": 4.296, "c": 7.825, "beta": 110.26}, "sites": [["Y", "2e", 0.2172, 0.25, 0.4419], ["Y", "2e", 0.226, 0.25, 0.9157], ["Pt", "2e", 0.6542, 0.25, 0.2894], ["Ge", "2e", 0.6741, 0.25, 0.7937]], "relaxed_in": "r²SCAN", "before_relaxation": {"source": "a calculated one from the Alexandria database", "space_group": "P2_1/m", "cell": {"a": 5.824, "b": 4.313, "c": 7.844, "beta": 110.33}, "sites": [["Y", "2e", 0.2157, 0.25, 0.4407], ["Y", "2e", 0.2249, 0.25, 0.9155], ["Pt", "2e", 0.6533, 0.25, 0.2896], ["Ge", "2e", 0.6745, 0.25, 0.7939]]}}, "notes_on_the_results": {"notes": ["The relaxed crystal is itself among the listed phases, one from Alexandria.", "No lower state came from starting with parallel spins.", "It has no gap, as the valence and conduction bands overlap, by at least 0.66 eV.", "With spin–orbit coupling it has no gap, as the valence and conduction bands overlap by at least 0.58 eV. Without it there is none, as they overlap by at least 0.66 eV. The two overlaps come from different k-points, so a change in them needn't all be the coupling's."]}, "run_times": {"relaxation_and_ground_state": ["The learned potential PET-MAD, first guess at the structure, which DFT may not use (8 atoms): 11 s on 4 vCPUs (Intel Xeon).", "Our DFT code, r²SCAN single point, 4 runs (8 atoms): from 12 s (200 k-points, light settings) to 27 s (200 k-points, spin-polarised, light settings) on 4 vCPUs (AMD EPYC), summing to 75 s.", "Our DFT code, r²SCAN single point (8 atoms, 490 k-points): 11 s on 16 vCPUs (AMD EPYC).", "Our DFT code, r²SCAN relaxation, 2 runs (8 atoms): 14 s (240 k-points, 6 steps) and 16 s (490 k-points, 4 steps) on 16 vCPUs (AMD EPYC).", "Our DFT code, r²SCAN single point with band energies, 2 runs (8 atoms, 240 k-points): 11 s (bands at 327 k-points) and 34 s (bands at 1,184 k-points) on 16 vCPUs (AMD EPYC).", "Our DFT code, r²SCAN single point with band energies, 2 runs (8 atoms, 240 k-points): 17 s (bands at 15 k-points) and 19 s (bands at 26 k-points) on 4 vCPUs (AMD EPYC).", "Our DFT code, r²SCAN single point with density of states (8 atoms, 96 k-points, 768-point k-mesh for the density of states): 10 s on 16 vCPUs (AMD EPYC).", "Our DFT code, r²SCAN+SOC single point with density of states (8 atoms, 96 k-points, 768-point k-mesh for the density of states): 30 s on 16 vCPUs (AMD EPYC).", "Our DFT code, r²SCAN+SOC single point with band energies (8 atoms, 96 k-points, bands at 15 k-points): 16 s on 16 vCPUs (AMD EPYC).", "Together these used 46 vCPU-minutes."]}}